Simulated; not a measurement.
{"formula": "Ba5Tm8Zn4O21", "space_group": "I4/m", "property": "Bader charges", "method": {"name": "r²SCAN, with Bader's analysis of the density", "program": "our DFT code", "known_error": "In our tests on ten compounds of lanthanides with 4f in the core, our DFT code's charge on the lanthanide was 0.03 to 0.08 e higher than VASP's, and no other element's differed by more."}, "notes": ["A Bader charge is not an oxidation state: in a salt it's usually smaller, and in an alloy it also counts how the atoms share the space.", "Our own script averages the atoms' charges, and gives any maximum of the density on a bond between two like atoms of a non-metal or metalloid to those atoms.", "The remaining notes are on the crystal's structure and ground state.", "Tm is calculated as trivalent, with its 4f electrons held in the core, so their moment and levels are left out. Its PAW file is pslibrary's, regenerated with an added f projector that was set by agreement with VASP.", "Tm's empty 4f level may really lie below the conduction band, and narrow the gap.", "The gap in r²SCAN is usually too narrow, unless a real 4f level lies inside it."], "structure": {"cell": {"a": 13.587, "c": 5.64}, "sites": [["Ba", "2a", 0, 0, 0], ["Ba", "8h", 0.1402, 0.4637, 0], ["Tm", "8h", 0.1683, 0.7524, 0], ["Tm", "8h", 0.3579, 0.5881, 0], ["Zn", "8h", 0.0404, 0.2492, 0], ["O", "2b", 0, 0, 0.5], ["O", "8h", 0.0395, 0.6301, 0], ["O", "16i", 0.0486, 0.8228, 0.2508], ["O", "16i", 0.1484, 0.2569, 0.2489]], "relaxed_in": "r²SCAN", "starting_structure": "a measured one from the Crystallography Open Database"}, "values": {"mean_charges_e": {"Ba": 1.53, "Tm": 2.16, "Zn": 1.24, "O": -1.42}, "mean_basin_volumes_Å3": {"Ba": 22.6, "Tm": 11.9, "Zn": 9.3, "O": 13.1}}, "ground_state": {"method": "r²SCAN", "program": "our DFT code", "energy_above_hull_meV_per_atom": 0, "magnetic_order_without_4f_moments": "none"}, "run_times": {"this_property": ["Our DFT code, r²SCAN single point with Bader charges (38 atoms, 81 k-points): 23 s on 16 vCPUs (AMD EPYC)."]}}